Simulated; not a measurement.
{"formula": "Li2ZrGeTe4", "space_group": "P2/m", "property": "plasma frequency and Fermi velocity", "method": {"name": "r²SCAN+rVV10", "program": "The DFT code and BoltzTraP2 26.3.1", "known_error": "In our tests on 28 metals, its plasma frequencies missed the measured ones by 13% in the median and were mostly too high, most of all in the magnets Fe and FeSn, at 1.7 and 2.6 times the measured."}, "caution": "Some of these results are doubtful; see the notes after them.", "values": {"plasma_frequency_eV": null, "rms_fermi_velocity_1e5_m_per_s": null, "resistivity_times_mean_free_path_1e-16_ohm_m2": null}, "structure": {"cell": {"a": 7.216, "b": 4.154, "c": 7.304, "beta": 108.73}, "sites": [["Li", "1a", 0, 0, 0], ["Li", "1f", 0, 0.5, 0.5], ["Zr", "1e", 0.5, 0.5, 0], ["Ge", "1g", 0.5, 0, 0.5], ["Te", "2m", 0.2587, 0, 0.7532], ["Te", "2n", 0.2569, 0.5, 0.2473]], "relaxed_in": "r²SCAN+rVV10", "starting_structure": "a calculated one from the Alexandria database"}, "ground_state": {"method": "r²SCAN+rVV10", "program": "dft", "energy_above_hull_meV_per_atom": 45, "magnetic_order": "none"}, "notes_on_the_results": {"notes": ["BoltzTraP2 interpolated the bands from 2006 irreducible k-points. The sums over the Fermi surface are at 300 K, without spin–orbit coupling. The plasma frequency is Drude's, unscreened. All electrons are taken to have one mean free path λ, which isn't calculated. Correlations that make electrons heavier are left out. The figures below failed a check, so they are only a guide, and aren't given as values.", "The plasma frequency is 0.47 eV along c, 0.40 along b and 0.25 normal to the bc plane, with a root mean square of 0.38. The root-mean-square velocity is 2.94 × 10⁵ m/s. On their own k-mesh, these sums have 0.017 states per eV and atom at the Fermi level.", "The resistivity times λ is 853 × 10⁻¹⁶ Ω m² along b, 987 at 6° from the normal to the ab plane and 2300 at 6° from a, with a harmonic mean of 1100. A product of over 999 isn't given as a value, since it is only rough, and the k-mesh's noise can make it far too low.", "With under 0.02 states per eV and atom at the Fermi level the sums are unsure, since the k-meshes may miss or misjudge such small pockets of carriers.", "The remaining notes are on the crystal's structure and ground state.", "The ground state's bands, in r²SCAN+rVV10, touch or overlap only slightly, and that functional can close a real gap."]}, "run_times": {"this_property": ["r²SCAN+rVV10 single point with band energies, 7 runs (8 atoms, 240 k-points): from 7 s (bands at 320 k-points) to 39 s (bands at 2,006 k-points) on 16 vCPUs, summing to 2.5 min.", "BoltzTraP2, band interpolation and Boltzmann transport, 4 runs (8 atoms, 2 bands): from 3 s (104 irreducible k-points) to 21 s (2,006 irreducible k-points) on 4 vCPUs (AMD EPYC), summing to 31 s.", "Together these used 42 vCPU-minutes."]}}